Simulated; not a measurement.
{"formula": "BaCuZnGe2", "space_group": "I-4m2", "property": "relaxed structure and formation energy", "method": {"name": "r²SCAN", "program": "dft", "known_error": "On alloys and other crystals with few anions or none in our tests, it missed measured formation enthalpies by 0.05 eV per atom and volumes by 1.5% on average. Its competing phases and elements may have used any of our builds. Put on one zero, their energies agreed within 0.13 meV per atom in nine of ten, but about one magnetic run in fifty ended in another state."}, "notes": ["A learned potential took the relaxation's first steps, and DFT finished it. No distortion of lower symmetry was looked for, except any that an order of spins or orbitals brings, so the crystal may be unstable against one.", "The hull is built from a list of measured and predicted phases of these elements, in the same method. Most of those were relaxed by a learned potential and then loosely by DFT, which in a few left the potential's cell as it was.", "In our tests the cohesive energies of 22 transition metals missed by 0.4 eV per atom on average, and a compound carries its elements' errors in proportion.", "The states at the Fermi level are averaged over about 0.1 eV.", "The formation energy is relative to bcc Ba, fcc Cu, hcp Zn and diamond Ge.", "Our list of phases has no other structure of this formula, so none was compared."], "values": {"formation_energy_eV_per_atom": -0.394, "energy_above_hull_meV_per_atom": 29, "cohesive_energy_eV_per_atom": 3.43, "band_gap_eV": 0.0, "states_at_fermi_level_per_eV_per_atom": 0.31, "unenhanced_sommerfeld_coefficient_mJ_per_K2_per_mol_of_atoms": 0.74, "density_g_per_cm3": 6.6, "volume_Å3_per_atom": 20.7, "magnetic_order": "none", "dimensions_of_bonding": 3, "is_polar": false, "nearest_neighbours_Å": {"Cu–Ge": 2.57, "Zn–Ge": 2.57, "Ba–Ge": 3.4}, "neighbours": {"Ba": "8 Ge at 3.40 Å, 4 Cu at 3.45 Å and 4 Zn at 3.45 Å [2 more Ge at 3.95 Å]", "Cu": "4 Ge at 2.57 Å, 4 Zn at 3.13 Å and 4 Ba at 3.45 Å", "Zn": "4 Ge at 2.57 Å, 4 Cu at 3.13 Å and 4 Ba at 3.45 Å", "Ge": "2 Cu at 2.57 Å, 2 Zn at 2.57 Å, 1 Ge at 2.65 Å and 4 Ba at 3.40 Å [1 more Ba at 3.95 Å]"}, "lowest_mixture_of_other_formulas": [{"formula": "BaGe2", "space_group": "Pnma", "share_of_atoms": 0.6, "formation_energy_eV_per_atom": -0.631, "structure_is_from": "the Materials Project"}, {"formula": "Cu5Zn8", "space_group": "I-43m", "share_of_atoms": 0.274, "formation_energy_eV_per_atom": -0.126, "structure_is_from": "the Materials Project"}, {"formula": "Cu3Zn", "space_group": "Pm-3m", "share_of_atoms": 0.126, "formation_energy_eV_per_atom": -0.076, "structure_is_by_analogy": true}], "energy_above_that_mixture_meV_per_atom": 29}, "structure": {"cell": {"a": 4.428, "c": 10.558}, "sites": [["Ba", "2a", 0, 0, 0], ["Cu", "2c", 0, 0.5, 0.25], ["Zn", "2d", 0, 0.5, 0.75], ["Ge", "4e", 0, 0, 0.3743]], "relaxed_in": "r²SCAN", "before_relaxation": {"source": "a calculated one from the Alexandria database", "space_group": "I-4m2", "cell": {"a": 4.468, "c": 10.692}, "sites": [["Ba", "2a", 0, 0, 0], ["Cu", "2c", 0, 0.5, 0.25], ["Zn", "2d", 0, 0.5, 0.75], ["Ge", "4e", 0, 0, 0.374]]}}, "notes_on_the_results": {"notes": ["No lower state came from starting with parallel spins."]}, "run_times": {"relaxation_and_ground_state": ["The learned potential PET-MAD, first guess at the structure, which DFT may not use (5 atoms): 10 s on 4 vCPUs (Intel Xeon).", "r²SCAN single point, 5 runs (5 atoms): from 7 s (75 k-points, spin-polarised) to 15 s (400 k-points, spin-polarised, light settings) on 4 vCPUs (AMD EPYC), summing to 56 s.", "r²SCAN relaxation (5 atoms, 400 k-points, 5 steps): 14 s on 4 vCPUs (AMD EPYC).", "r²SCAN single point with band energies (5 atoms, 512 k-points, bands at 199 k-points): 29 s on 4 vCPUs (AMD EPYC).", "Together these used 7.3 vCPU-minutes."]}}